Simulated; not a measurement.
{"formula": "IrPdB", "space_group": "P2_1/m", "property": "relaxed structure and formation energy", "method": {"name": "r²SCAN", "program": "our DFT code", "known_error": "On alloys and other crystals with few anions or none in our tests, it missed measured formation enthalpies by 0.05 eV per atom and volumes by 1.5% on average. Its competing phases and elements may have used any of our builds. Put on one zero, their energies agreed within 0.13 meV per atom in nine of ten, but about one magnetic run in fifty ended in another state."}, "notes": ["A learned potential took the relaxation's first steps, and DFT finished it. No distortion of lower symmetry was looked for, except any that an order of spins or orbitals brings, so the crystal may be unstable against one.", "The values with spin–orbit coupling rest on a further run, with no atom moved. All the others leave it out. In our tests on six compounds, our DFT code and VASP differed by 0.01 eV per atom on average in the coupling's effect on the formation energy.", "The hull is built from a list of measured and predicted phases of these elements, in the same method. Most of those were relaxed by a learned potential and then loosely by DFT, which in a few left the potential's cell as it was.", "In our tests the cohesive energies of 22 transition metals missed by 0.4 eV per atom on average, and a compound carries its elements' errors in proportion.", "The states at the Fermi level are averaged over about 0.1 eV.", "The formation energy is relative to fcc Ir, fcc Pd (ferromagnetic in r²SCAN, unlike the real metal; the moments lower that metal by about 10 meV per Pd atom) and α-rhombohedral B."], "values": {"formation_energy_eV_per_atom": -0.277, "energy_above_hull_meV_per_atom": 29, "cohesive_energy_eV_per_atom": 6.08, "band_gap_eV": 0.0, "states_at_fermi_level_per_eV_per_atom": 0.32, "unenhanced_sommerfeld_coefficient_mJ_per_K2_per_mol_of_atoms": 0.75, "density_g_per_cm3": 13.66, "volume_Å3_per_atom": 12.54, "magnetic_order": "none", "formation_energy_with_spin_orbit_eV_per_atom": -0.264, "band_gap_with_spin_orbit_eV": 0.0, "states_at_fermi_level_with_spin_orbit_per_eV_per_atom": 0.33, "dimensions_of_bonding": 3, "is_polar": false, "nearest_neighbours_Å": {"Pd–B": 2.12, "Ir–B": 2.13}, "neighbours": {"Ir": "4 B (2 at 2.13, 1 at 2.16 and 1 at 2.20 Å), 4 Pd (1 at 2.70, 1 at 2.80 and 2 at 3.01 Å) and 4 Ir (2 at 2.73 and 2 at 2.75 Å)", "Pd": "3 B (1 at 2.12 and 2 at 2.46 Å), 4 Ir (1 at 2.70, 1 at 2.80 and 2 at 3.01 Å) and 4 Pd (2 at 2.74 and 2 at 2.78 Å)", "B": "3 Pd (1 at 2.12 and 2 at 2.46 Å) and 4 Ir (2 at 2.13, 1 at 2.16 and 1 at 2.20 Å)"}, "lowest_mixture_of_other_formulas": [{"formula": "Ir4B3", "space_group": "Fmm2", "share_of_atoms": 0.583, "formation_energy_eV_per_atom": -0.26, "structure_is_from": "our own calculations"}, {"formula": "Pd4B", "space_group": "C2/c", "share_of_atoms": 0.417, "formation_energy_eV_per_atom": -0.246, "structure_is_from": "Alexandria"}], "energy_above_that_mixture_meV_per_atom": -23}, "measured": ["Measured on BIrPd (Fdd2): volume 12.26 Å³/atom (diffraction)."], "structure": {"cell": {"a": 4.074, "b": 3.6, "c": 5.501, "beta": 111.14}, "sites": [["Ir", "2e", 0.2352, 0.25, 0.4659], ["Pd", "2e", 0.231, 0.25, 0.9549], ["B", "2e", 0.6658, 0.25, 0.313]], "relaxed_in": "r²SCAN", "before_relaxation": {"source": "a calculated one from the Alexandria database", "space_group": "P2_1/m", "cell": {"a": 4.13, "b": 3.567, "c": 5.532, "beta": 110.09}, "sites": [["Ir", "2e", 0.2337, 0.25, 0.4604], ["Pd", "2e", 0.2314, 0.25, 0.9505], ["B", "2e", 0.6675, 0.25, 0.309]]}}, "notes_on_the_results": {"notes": ["The crystal lies 29 meV per atom above another structure of this formula, a measured one (COD 1511191) in space group Fdd2. That structure has a formation energy of −0.306 eV per atom and 12.4 Å³ per atom, and is listed with 12 atoms in its primitive cell. On its own mesh of k-points, that structure's gap is zero in r²SCAN.", "No lower state came from starting with parallel spins."]}, "run_times": {"relaxation_and_ground_state": ["The learned potential PET-MAD, first guess at the structure, which DFT may not use (6 atoms): 14 s on 4 vCPUs (AMD EPYC).", "Our DFT code, r²SCAN single point, 5 runs (6 atoms): from 5 s (420 k-points, light settings) to 27 s (420 k-points, spin-polarised, light settings) on 4 vCPUs, summing to 79 s.", "Our DFT code, r²SCAN relaxation, 2 runs (6 atoms, 5 steps): 5 s (490 k-points) and 10 s (1,200 k-points) on 16 vCPUs (AMD EPYC).", "Our DFT code, r²SCAN single point with band energies (6 atoms, 560 k-points, bands at 776 k-points): 9 s on 16 vCPUs (Intel Xeon).", "Our DFT code, r²SCAN single point with density of states (6 atoms, 252 k-points, 2,016-point k-mesh for the density of states): 6 s on 16 vCPUs (Intel Xeon).", "Our DFT code, r²SCAN+SOC single point with density of states (6 atoms, 252 k-points, 2,016-point k-mesh for the density of states): 31 s on 16 vCPUs (Intel Xeon).", "Together these used 22 vCPU-minutes."]}}